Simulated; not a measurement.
{"formula": "SrIr2GeSi", "space_group": "P4/nmm", "property": "plasma frequency and Fermi velocity", "method": {"name": "r²SCAN", "program": "The DFT code and BoltzTraP2 26.3.1", "known_error": "In our tests on 28 metals, its plasma frequencies missed the measured ones by 13% in the median and were mostly too high, most of all in the magnets Fe and FeSn, at 1.7 and 2.6 times the measured."}, "notes": ["BoltzTraP2 interpolated the bands from 288 irreducible k-points. The sums over the Fermi surface are at 300 K, without spin–orbit coupling. The plasma frequency is Drude's, unscreened. All electrons are taken to have one mean free path λ, which isn't calculated. Correlations that make electrons heavier are left out."], "values": {"plasma_frequency_eV": 3.87, "rms_fermi_velocity_1e5_m_per_s": 4.78, "resistivity_times_mean_free_path_1e-16_ohm_m2": 17.0, "lowest_plasma_frequency_eV": 1.75, "highest_plasma_frequency_eV": 4.58, "resistivity_times_mean_free_path_along_best_axis_1e-16_ohm_m2": 12.3, "resistivity_times_mean_free_path_along_worst_axis_1e-16_ohm_m2": 76.3}, "structure": {"origin_choice": 2, "cell": {"a": 4.247, "c": 10.03}, "sites": [["Sr", "2c", 0.25, 0.25, 0.2503], ["Ir", "2a", 0.75, 0.25, 0], ["Ir", "2c", 0.25, 0.25, 0.6334], ["Ge", "2b", 0.75, 0.25, 0.5], ["Si", "2c", 0.25, 0.25, 0.8783]], "relaxed_in": "r²SCAN", "starting_structure": "a calculated one from the Open Quantum Materials Database"}, "ground_state": {"method": "r²SCAN", "program": "dft", "energy_above_hull_meV_per_atom": 64, "magnetic_order": "none"}, "notes_on_the_results": {"notes": ["The plasma frequency is 4.58 eV in the ab plane and 1.75 along c, with a root mean square of 3.87. On their own k-mesh, these sums have 0.45 states per eV and atom at the Fermi level.", "The resistivity times λ is 12.3 × 10⁻¹⁶ Ω m² in the ab plane and 76.3 along c, with a harmonic mean of 17.0.", "The remaining notes are on the crystal's structure and ground state.", "The crystal lies 64 meV per atom above another structure of this formula, one from OQMD in space group I4mm."]}, "run_times": {"this_property": ["r²SCAN single point with band energies (10 atoms, 256 k-points, bands at 50 k-points): 12 s on 4 vCPUs (AMD EPYC).", "r²SCAN single point with band energies, 4 runs (10 atoms, 256 k-points): from 10 s (bands at 320 k-points) to 11 s (bands at 288 k-points) on 16 vCPUs, summing to 42 s.", "BoltzTraP2, band interpolation and Boltzmann transport, 3 runs (10 atoms, 7 bands): from 5 s (50 irreducible k-points) to 6 s (288 irreducible k-points) on 4 vCPUs (AMD EPYC), summing to 16 s.", "Together these used 13 vCPU-minutes."]}}